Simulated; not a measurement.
{"property": "binding of a point defect to a dislocation", "host": "Ge", "host_structure": "diamond-cubic", "dislocation": "Lomer edge dislocation", "burgers_vector": "1/2⟨110⟩, 4.02 Å long", "line": "⟨110⟩", "glide_plane": "{001}", "form": "5/7 ring (rings as seen along the line)", "defect": "interstitial Ag", "series": ["Interstitials at the Lomer edge dislocation in Ge, by defect", "Interstitial Ag at the dislocations of Ge, by dislocation", "Interstitial Ag at the Lomer edge dislocation in diamond-cubic elements, by host"], "definition": "The defect's energy in the perfect crystal less that at its best place found at the core, each over the same cell without it, so that a positive value means attraction. The defect is defined by the atoms added and removed, and may take any shape. The main value has the Fermi level 12% of the way up each method's own gap, which is about as near to the middle as the clean cores stay neutral in HSE06, and on each side the charge that HSE06 makes stable there, among those found. The cores' own bands keep their filling.", "cell": "A periodic cell of 560 atoms, 16.1 Å long along the line, has two straight dislocations of opposite sign. Each lies 20 Å from the nearest other, and the cell was strained to cancel its mean stress, except along the line. One dislocation takes the defect.", "method": "Plane-wave PAW DFT in our DFT code, at 0 K, with no vibrations or spin–orbit coupling. Every run has a cutoff of 330 eV (the middle of its fade, and below the program's default for many elements), with our DFT code's larger frozen core for Ge, and Gaussian smearing of 0.01 eV. r²SCAN relaxed the structures, at its own lattice. The values in HSE06 and a dielectric-dependent r²SCAN hybrid (5.6% exact exchange, which is 1/ε∞ in r²SCAN) are single points on those. Each supercell's energy follows our DFT code's search for lower electronic states, magnetic ones included. The reference is a perfect supercell of 576 atoms with the same length along the line. Forces are under 0.02 eV/Å, at the k-point (¼, ¼, ¼). Charged cells have Kumagai and Oba's correction, with r²SCAN's static permittivity (a mean of 17.7), and the two cells are aligned by the potential at the atoms farthest from the cores. A charge counts only where our own test finds its carriers bound to the defect, and not spread through the cell or along a core. A carrier that only a hybrid's own relaxation would trap is missed.", "search": "At the core the learned potential PET-MAD made 96 relaxations, from unlike hollows and other places and from random leaps. At each charge of the main search another learned potential relaxed 76 starts. In 96 more in all, the interstitial had changed places with a near atom. DFT relaxed 14 structures: the lowest of those, and at other charges its own lowest. The perfect crystal was searched likewise, with 8 in DFT.", "known_errors": "This kind of calculation missed its small check against measurements. In Si, r²SCAN binds neutral O 44% and neutral B 90% more strongly than measured, and neutral Au 53% more weakly, though measurements average over sites. A weaker check of sites, mostly against images of nitride alloys, passed with 9 of 10: in eight cases in GaN, AlN and diamond (four from one experiment) r²SCAN puts the solute on the observed side of the core, as its size alone would, and in GaN it picks the dislocation that gathers more Al, but not the one that gathers more Mg. Binding energies in other hosts, and the charge levels, are unchecked. In 15 repeats, a cell with 1.8 times the atoms changed r²SCAN's binding by 0.025 eV (3%) on average, and by up to 0.08 eV (20%) for a charged dopant in GaAs. In 5, a longer line changed it by 0.016 eV (1%) on average. In 29 random cases, two searches from different seeds, one twice as wide and neither with exchanges of atoms, gave main values within 0.05 eV in 25. For a vacancy and an interstitial in SiC they differed by 0.6 and 0.7 eV (19 and 66%). In 6 cases the energy at some charge differed by over 0.1 eV, so the other charges and the levels are less sure. On 67 bindings in 14 semiconductors, r²SCAN in VASP differed by 0.024 eV (2%) on average, and at most by 0.18 eV (43%), for Cu in InP. That leaves out five in which VASP ended in another spin state, and those in which it gave no value. In 58 tests of r²SCAN, PBEsol and RPBE on small cells, these settings gave forces within 0.5% of those at 600 eV with the default cores.", "doubts": ["Some of these results are doubtful; see the notes after them."], "charge": {"at_the_core": 1, "in_the_perfect_crystal": 1}, "binding_energy_eV": {"r²SCAN": 1.15, "HSE06": 1.11, "dielectric-dependent r²SCAN hybrid": 1.15}, "agreement": "All find attraction. They span 0.04 eV, or 4% of their mean size.", "by_charge": {"+3": {"r²SCAN at the core": "leaves holes in a band", "r²SCAN in the perfect crystal": "not calculated"}, "+1": {"r²SCAN at the core": "7 Ge at 2.62–3.13 Å, 0.0 μB", "r²SCAN in the perfect crystal": "10 Ge at 2.60–2.90 Å, 0.0 μB", "binding_eV": {"r²SCAN": 1.15, "HSE06": 1.11}}, "0": {"r²SCAN at the core": "6 Ge at 2.60–2.99 Å, 1.0 μB, but not stable while the clean core is neutral, so the core itself may hold these carriers", "r²SCAN in the perfect crystal": "5 Ge at 2.38–2.77 Å, 1.0 μB, and metastable, as freeing carriers to a band gains 1.19 eV"}, "−1": {"r²SCAN at the core": "6 Ge at 2.58–3.03 Å, 0.0 μB, but not stable while the clean core is neutral, so the core itself may hold these carriers", "r²SCAN in the perfect crystal": "5 Ge at 2.36–2.74 Å, 0.0 μB, and metastable, as freeing carriers to a band gains 0.88 eV"}, "−3": {"r²SCAN at the core": "leaves electrons in a band", "r²SCAN in the perfect crystal": "not calculated"}}, "charge_levels": {"about": "Transitions between the charges that count, in eV above the perfect crystal's valence edge, so with no shallow, hydrogen-like ones. HSE06 has only the charges that r²SCAN makes stable in or near its gap, at the core or in the crystal. The core's are given only within the window in which the clean core stays neutral, as judged by the clean array's bands and by opening a bond to trap two carriers.", "HSE06": {"crystal's_gap": 0.77, "in_the_perfect_crystal": "none found", "window": [0.05, 0.14], "at_the_core": "none found", "binding_eV_with_the_Fermi_level_at_the_window's_ends": [1.11, 1.11]}}, "by_place": {"about": "r²SCAN's binding at each unlike place that it relaxed, with the charge +1 there and in the perfect crystal. ", "columns": ["x from the core's middle (Å)", "y", "the clean site's volume (% over the crystal's)", "nearest atoms", "binding (eV)"], "rows": [[0.0, -0.5, 9.5, "7 Ge at 2.62–3.13 Å", 1.15], [-1.0, -1.9, 13.9, "6 Ge at 2.61–2.96 Å", 0.93]]}, "structures_in_r²SCAN": {"about": "Of the main states. Atoms are given in Å from the guest, with z along the line, and at the core y normal to {001}. The crystal's nearest neighbours are 2.46 Å apart. An interstitial's clean site is the six nearest atoms of the clean cell. A Löwdin charge depends on its basis, and suits only a comparison of the two places.", "clean_core": {"period_ang": 4.02, "in_8.03_ang_of_line": {"rings_of_3_4_5_or_7_atoms": {"5": 4, "7": 4}, "atoms_without_their_four_usual_neighbours": {}}, "shortest_and_longest_bonds_ang": {"Ge–Ge": [2.37, 2.69]}, "least_and_greatest_bond_angle_deg": [97, 129]}, "at_the_core": {"ang_from_the_core's_middle": 0.5, "side": "away from the extra half-plane (stretched)", "clean_site's_Voronoi_volume_percent_over_the_crystal's": 9.5, "electron's_potential_energy_at_the_clean_site_over_the_far_atoms'_eV": -0.05, "nearest_atoms": "7 Ge at 2.62–3.13 Å", "host_atoms_that_moved_over_0.3_bonds": 0, "Lowdin_charge_e": 0.7, "moment_added_to_the_cell_muB": 0.0, "charge_correction_eV": 0.04, "atoms": ["Ag 0.00 0.00 0.00", "Ge 0.01 -2.47 0.88", "Ge -1.29 2.19 -1.10", "Ge 1.30 2.19 -1.10", "Ge -2.49 -1.08 0.89", "Ge 2.49 -1.09 0.88", "Ge -2.88 0.33 -1.14", "Ge 2.89 0.33 -1.15", "Ge -1.24 2.16 2.89", "Ge 1.26 2.16 2.89", "Ge 0.01 -2.36 -3.12", "Ge -1.77 3.48 0.91", "Ge 1.79 3.48 0.91", "Ge -2.81 0.32 2.91", "Ge 2.83 0.32 2.90", "Ge -2.39 -1.10 -3.13", "Ge 2.40 -1.10 -3.13", "Ge 0.01 -3.95 -1.16"]}, "in_the_perfect_crystal": {"nearest_atoms": "10 Ge at 2.60–2.90 Å", "host_atoms_that_moved_over_0.3_bonds": 0, "Lowdin_charge_e": 0.84, "moment_added_to_the_cell_muB": 0.0, "charge_correction_eV": 0.04, "atoms": ["Ag 0.00 0.00 0.00", "Ge -2.45 -0.87 0.00", "Ge 1.23 -0.87 2.12", "Ge 0.00 2.60 0.00", "Ge 1.23 -0.87 -2.12", "Ge -2.36 1.67 0.00", "Ge -1.18 -1.68 -2.05", "Ge -1.18 -1.68 2.05", "Ge 1.19 1.67 -2.05", "Ge 1.19 1.67 2.05", "Ge 2.37 -1.68 0.00"]}}, "notes_on_the_results": {"doubts": ["In r²SCAN the clean cell would itself take up charge at that Fermi level, so the neutral line isn't the true reference there.", "Our DFT code warned of gap_may_close in HSE06 and the dielectric-dependent r²SCAN hybrid.", "So whatever happens over about 5 Å from a core may owe more to the cell than to a lone dislocation."]}, "run_times": ["r²SCAN relaxation of the host alone in the dipole's cell, with a search for lower electronic states, in our DFT code (560 atoms): 370 s on 32 vCPUs (AMD EPYC).", "a search of a defect's sites and shapes, with the learned potential PET-MAD, 2 runs (560 to 576 atoms): 278 to 320 s each on 16 vCPUs (AMD EPYC, Intel Xeon).", "r²SCAN relaxation of the defect in the dipole's cell, with a search for lower electronic states, in our DFT code, 14 runs (561 atoms): 35 to 59 s each on one H100.", "relaxations with a learned potential, and not DFT, 12 runs (561 to 577 atoms): 5 to 20 s each on one shared H100.", "HSE06 single point of the defect in the dipole's cell, with a search for lower electronic states, in our DFT code, 2 runs (561 atoms): 56 to 58 s each on one H100.", "HSE06 single point of the host alone in the dipole's cell, with a search for lower electronic states, in our DFT code (560 atoms): 45 s on one H200.", "r²SCAN relaxation of carriers that the clean core traps, in the dipole's cell, with a search for lower electronic states, in our DFT code, 2 runs (560 atoms): 383 to 656 s each on 32 vCPUs (AMD EPYC).", "dielectric-dependent r²SCAN hybrid single point of the defect in the dipole's cell, with a search for lower electronic states, in our DFT code (561 atoms): 65 s on one H100.", "dielectric-dependent r²SCAN hybrid single point of the host alone in the dipole's cell, with a search for lower electronic states, in our DFT code (560 atoms): 55 s on one H200.", "r²SCAN relaxation of the host alone in the perfect supercell, with a search for lower electronic states, in our DFT code (576 atoms): 359 s on 32 vCPUs (AMD EPYC).", "r²SCAN relaxation of the defect in the perfect supercell, with a search for lower electronic states, in our DFT code, 8 runs (577 atoms): 35 to 51 s each on one H100.", "HSE06 single point of the defect in the perfect supercell, with a search for lower electronic states, in our DFT code (577 atoms): 57 s on one H100.", "HSE06 single point of the host alone in the perfect supercell, with a search for lower electronic states, in our DFT code (576 atoms): 46 s on one H200.", "dielectric-dependent r²SCAN hybrid single point of the defect in the perfect supercell, with a search for lower electronic states, in our DFT code (577 atoms): 68 s on one H100.", "dielectric-dependent r²SCAN hybrid single point of the host alone in the perfect supercell, with a search for lower electronic states, in our DFT code (576 atoms): 62 s on one H200."]}